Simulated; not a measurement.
{"formula": "Ca2Cu[B(OH)4]2(OH)4", "space_group": "P-1", "property": "band gap and magnetic moments under pressure", "method": {"name": "r²SCAN, from cells of slightly less and more volume with the shape and atoms relaxed, at 0 K", "program": "dft", "known_error": "In our tests of r²SCAN on nine mostly stiff crystals without moments, the gap's dE/d ln V was on average 1.0 eV from the measured one and its dE/dP 7 meV per GPa, though a soft crystal's error per GPa can be many times that, and those tests say nothing of a magnet's slopes."}, "notes": ["The remaining notes are on the crystal's structure and ground state.", "A real form can lie above another if it is made at high pressure or temperature. DFT can also misrank two forms, as r²SCAN puts rutile above anatase, and hcp Co above bcc.", "r²SCAN can choose the wrong magnetic order, or give one to a crystal that really has none."], "caution": "Some of these results are doubtful; see the notes after them.", "values": {"gap_slope_with_pressure_meV_per_GPa": -5.9, "gap_slope_with_log_volume_eV": 0.25, "least_direct_gap_slope_with_log_volume_eV": 0.15, "log_moment_slope_with_log_volume": null, "hydrostatic_bulk_modulus_GPa": 42.1}, "structure": {"cell": {"a": 5.666, "b": 5.692, "c": 8.032, "alpha": 83.28, "beta": 70.84, "gamma": 89.14}, "sites": [["Ca", "2i", 0.2235, 0.4957, 0.7619], ["Cu", "1a", 0, 0, 0], ["H", "2i", 0.0489, 0.0452, 0.6285], ["H", "2i", 0.2029, 0.2277, 0.1759], ["H", "2i", 0.1928, 0.636, 0.3794], ["H", "2i", 0.3021, 0.7091, 0.0417], ["H", "2i", 0.4391, 0.06, 0.8983], ["H", "2i", 0.4819, -0.0044, 0.3835], ["B", "2i", 0.2499, 0.2824, 0.4095], ["O", "2i", 0.1038, 0.2119, 0.5969], ["O", "2i", 0.0948, 0.2432, 0.2981], ["O", "2i", 0.1453, 0.6932, 0.0205], ["O", "2i", 0.3153, 0.1735, 0.9475], ["O", "2i", 0.3246, 0.5328, 0.3954], ["O", "2i", 0.4896, 0.1638, 0.3494]], "relaxed_in": "r²SCAN", "starting_structure": "a measured one from the Crystallography Open Database"}, "ground_state": {"method": "r²SCAN", "program": "dft", "energy_above_hull_meV_per_atom": 7, "band_gap_eV": 2.0, "magnetic_order": "antiferromagnetic"}, "notes_on_the_results": {"notes": ["With 2% less and more volume (steps of 0.02 in ln V), and the shape and atoms relaxed, in the same magnetic order, the pressure changes by +0.89 and −0.79 GPa, which is a bulk modulus of 42.1 GPa. Each 1% of volume changes a by 0.37%, b by 0.37% and c by 0.30%, and the angles too.", "The r²SCAN gap changes by −5 meV when squeezed and by +5 meV when stretched, so dE/d ln V is 0.25 eV and dE/dP is −5.9 meV per GPa.", "The least direct gap changes by −3 meV when squeezed and by +3 meV when stretched, so its dE/d ln V is 0.15 eV and its dE/dP is −3.5 meV per GPa.", "The moments are too weak for a slope, at 0.039 μB per atom. From the squeezed cell to the stretched one, the integral of the spin density's size is 0.039, 0.039 and 0.039 μB per atom.", "A slope of under 1 eV in the volume is within the method's error, so even its sign is unsure.", "The remaining notes are on the crystal's structure and ground state.", "The crystal lies 7 meV per atom above another structure of this formula, a measured one (COD 1565024) in space group P-1 too but with its atoms arranged differently.", "Without a U, the gap in r²SCAN of a compound with moments on an open d shell can be several times too narrow."]}, "run_times": {"this_property": ["r²SCAN relaxation in a fixed cell, 9 runs (58 atoms, 96 k-points, spin-polarised): from 56 s (2 steps) to 2.4 min (6 steps) on 16 vCPUs (AMD EPYC), summing to 16 min.", "r²SCAN single point with band energies, 3 runs (58 atoms, 96 k-points, spin-polarised): from 63 s to 65 s (both of those: bands at 53 k-points) on 16 vCPUs (AMD EPYC), summing to 3.2 min.", "Together these used 5.1 vCPU-hours."]}}